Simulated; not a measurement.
{"formula": "KNBr", "space_group": "C2/m", "property": "refractive index and optical absorption", "method": {"name": "r²SCAN+rVV10 by independent particles, moved to HSE06's gap, without excitons, local fields, phonons or spin–orbit coupling", "program": "dft", "known_error": "In our tests on 54 crystals with direct gaps over 1.2 eV, it missed the refractive index measured below the gap by 3% on average, while Abbe numbers were about a quarter too high, and absorption near the edge was often only half the measured."}, "notes": ["The onsets rest on HSE06's gap, which is too narrow in such halides, and leave out excitons, which lower a real edge and so take back part of that error. In our tests on five, that gap lay from 1.5 eV under the measured edge of absorption to 0.3 above it.", "Coordinates of k are in the reciprocal axes of the conventional cell.", "The remaining notes are on the crystal's structure and ground state.", "The gap in r²SCAN+rVV10 is typically 20 to 30% too narrow, by our tests."], "caution": "Some of these results are doubtful; see the notes after them.", "values": {"refractive_index_at_long_wavelengths": 1.55, "electronic_permittivity": 2.41, "refractive_index_at_589_nm": 1.57, "refractive_index_at_589_nm_by_polarisation": {"at 33° from c": 1.55, "along b": 1.56, "at 34° from a": 1.61}, "birefringence_at_long_wavelengths": 0.057, "birefringence_at_589_nm": 0.059, "abbe_number": 36, "onset_of_direct_absorption_at_1_per_μm_eV": 5.48, "onset_above_band_gap_eV": 0.12, "onset_of_direct_absorption_at_10_per_μm_eV": 5.62, "direct_absorption_at_589_nm_per_μm": 0, "efficiency_of_an_ideal_solar_cell_0.5_μm_thick_by_direct_absorption_percent": 0.0}, "structure": {"cell": {"a": 9.584, "b": 5.893, "c": 6.536, "beta": 91.12}, "sites": [["K", "4i", 0.1741, 0, 0.251], ["N", "4i", 0.4531, 0, 0.4508], ["Br", "4i", 0.1685, 0, 0.7573]], "relaxed_in": "r²SCAN+rVV10", "starting_structure": "a calculated one from the Open Quantum Materials Database"}, "ground_state": {"method": "r²SCAN+rVV10", "program": "dft", "energy_above_hull_meV_per_atom": 53, "magnetic_order": "none"}, "notes_on_the_results": {"notes": ["Every transition is moved up by 1.13 eV, which makes the least direct gap 5.46 eV, as in HSE06. The band gap in HSE06 is 5.36 eV, and without phonons nothing is absorbed between the two.", "The transition across r²SCAN+rVV10's least direct gap, at a point near k = (0, 0.67, 0), is weak: its Kane energy 2|p|²/m is 0.18 eV, as a mean over polarisations. The first transition at that point whose mean Kane energy is 1 eV or more lies 2.46 eV higher.", "Some polarisation reaches 1 per μm at 5.46 eV, and at 5.61 eV all of them do, a spread of 0.15 eV. The first polarisation lies at 44° from a and the last at 37° from c, 82° apart.", "Up to 12 eV, the mean ε₂, smoothed by 0.1 eV, has peaks of 2.8 at 5.9 eV, 1.4 at 8.0 eV and 5.4 at 11.4 eV.", "Spin–orbit coupling, which is left out, narrows the least direct gap by 0.09 eV, and may move the onsets by as much."]}, "run_times": {"this_property": ["HSE06 single point with band energies (6 atoms, 36 k-points, bands at 4 k-points): 9 s on 16 vCPUs (Intel Xeon).", "r²SCAN+rVV10 single point with independent-particle optics (6 atoms, 96 k-points, 48-point k-mesh for the optics, 54 bands, k·p interpolation between the k-points): 37 s on 4 vCPUs (Intel Xeon).", "r²SCAN+rVV10 single point with independent-particle optics (6 atoms, 96 k-points, 1 k-point for the optics, 17 empty bands): 17 s on 4 vCPUs (Intel Xeon).", "Together these used 6.0 vCPU-minutes."]}}